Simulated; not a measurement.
{"formula": "Sr2YTaO6", "space_group": "P2_1/c", "property": "point defect", "of": {"defect": "N on O's site", "site": ["O", "4e", 0.3502, 0.226, 0.0447]}, "method": {"name": "r²SCAN supercell at one k-point, searched from several starting structures in PBEsol, relaxed in VASP, given its energies by single points in our DFT code, corrected for its size, and set against HSE06's band edges", "program": "VASP 6.6.1 for the supercells' structures, with our DFT code for their energies, our DFT code for the band edges and the permittivity, and pydefect 0.10.1 for the correction", "known_error": "Twenty-four acceptors' levels were 0.26 eV from measured ones on average, and mostly too deep; formation energies were 0.5 eV off for Schottky and Frenkel pairs, nearly all in halides, and a like calculation of neutral oxygen vacancies was 0.8 eV off. All those tests but the oxygen vacancies' had VASP's energies for the supercells, and not our DFT code's. The cells weren't relaxed again in our DFT code, which would usually change the energies only slightly. A capture's relaxation and emission peak are more sensitive to that."}, "notes": ["No charge more positive than +3 was calculated, though it may reach one, so a level may be missing, and the formation energy too high. Only the nearest neighbours are listed, so longer bonds may be left out. In such a compound of Ta, HSE06's gap may be too wide as well as too narrow, and the levels' depths err with it. The edges' error also passes into the formation energies of charged states, and of those with a shallow or localised carrier.", "The remaining notes are on the crystal's structure and ground state.", "In a wide-gap oxide of Ti, V, Nb, Ta, Mo or W, the gap in r²SCAN is typically 0 to 15% below the measured edge of absorption, by our tests."], "structure": {"cell": {"a": 5.808, "b": 5.883, "c": 10.069, "beta": 125.03}, "sites": [["Sr", "4e", 0.258, 0.0362, 0.7497], ["Y", "2a", 0, 0, 0], ["Ta", "2d", 0.5, 0, 0.5], ["O", "4e", 0.1848, 0.0237, 0.2655], ["O", "4e", 0.2678, 0.6973, 0.041], ["O", "4e", 0.3502, 0.226, 0.0447]], "relaxed_in": "r²SCAN", "starting_structure": "a measured one from the Crystallography Open Database"}, "values": {"host_band_gap_eV": 5.47, "stable_charges": null, "transition_levels": [{"charges": "+3/+2", "above_valence_band_eV": null, "below_conduction_band_eV": null}, {"charges": "+2/0", "above_valence_band_eV": null, "below_conduction_band_eV": null}, {"charges": "0/-1", "above_valence_band_eV": 2.21, "below_conduction_band_eV": 3.26}], "formation_energy_with_fermi_level_at_valence_band_top_eV": {"+3": null, "+2": null, "+1": null, "0": 2.2, "-1": 4.41}, "formation_energy_with_fermi_level_in_mid_gap_eV": 1.67, "growth_for_these_energies": {"favours_the_defect": "most", "chemical_potentials_from_elements_at_0_K_eV": {"N": -1.03, "O": -4.33}, "in_equilibrium_with": ["N₂ gas at 1000 K and 1 bar", "solid Y₂O₃ from the Materials Project", "solid Sr₂TaO₃N from OQMD"]}, "unpaired_electrons": {"+3": null, "+2": null, "0": 1, "-1": 0}, "capture_of_a_carrier": {"charge_before": 0, "captures": "electron", "zero_phonon_line_eV": 3.26, "relaxation_energy_eV": 1.31, "mean_phonon_energy_meV": 50, "huang_rhys_factor": null, "classical_barrier_to_nonradiative_capture_eV": null, "emission_peak_if_radiative_eV": 1.95, "emission_width_at_300_K_eV": 0.7}}, "ground_state": {"method": "r²SCAN", "program": "our DFT code", "energy_above_hull_meV_per_atom": 0, "magnetic_order": "none"}, "notes_on_the_results": {"notes": ["Charges from +3 to −1 were calculated, in a supercell of 80 atoms whose images lie 11.6 Å apart. There, at one mean-value k-point, away from Γ, VASP relaxed 19 defect structures with PBEsol, and then, with r²SCAN, the best at each charge that the defect held. A relaxation stops, often at its first step in the second functional, once it is predicted to gain under 4 meV more in the first or 8 meV in the second, and that gain is counted. One that runs out of steps may have up to 50 meV left. The size correction (after Kumagai and Oba) uses a static permittivity of 24 to 29 by axis. Of three sites it is on the one that is lowest at a charge of −1, by 0.01 and 0.05 eV in PBEsol. Its other charges were started only there, and on another site its levels may differ.", "Aligned by the mean electrostatic potential, HSE06's valence-band top lies 0.76 eV below r²SCAN's, and its conduction-band bottom 0.29 eV above r²SCAN's, whose gap is 4.42 eV with the supercell's settings. These values leave out spin–orbit coupling, which narrows the ground state's gap by 0.05 eV. Unless it is said below, a deep level stays put while those edges move, so its depth changes by that edge's shift.", "The formation energies and levels are from single points in our DFT code with r²SCAN, at the same k-point, on the structures that VASP relaxed: the perfect cell's and the defect's at charges of +3, +2, +1, 0 and −1. The elements' energies are our DFT code's too, as the chemical potentials are. The structures, the spins, the orbitals that decide which states count and the relaxation that follows a capture are VASP's. So are r²SCAN's own gap and band edges above, and the energy by which the perfect crystal traps a carrier, which therefore compares only roughly with the energies here.", "At a charge of −1, it has 1 Ta at 1.90 Å, 1 Y at 2.24 Å and 1 Sr at 2.55 Å, where O had 1 Ta at 2.00 Å, 1 Y at 2.25 Å and 1 Sr at 2.54 Å. At a charge of 0, with one unpaired electron and 70% of the atoms' spin on one N, it has 1 Ta at 2.05 Å, 1 Y at 2.32 Å and 1 Sr at 2.60 Å, where O had 1 Ta at 2.00 Å, 1 Y at 2.25 Å and 1 Sr at 2.54 Å. At a charge of +2, with one unpaired electron and 62% of the atoms' spin on one N, it has 1 O at 1.39 Å and 1 Ta at 2.11 Å, where O had 1 Ta at 2.00 Å, 1 Y at 2.25 Å and 1 Sr at 2.54 Å (of which 1 Sr is now 3.49 Å away and 1 Y is now 2.50 Å away), and lies 0.9 Å off the site. At a charge of +3, it has 2 O at 1.47 to 1.51 Å and 1 Ta at 2.07 Å, where O had 1 Ta at 2.00 Å, 1 Y at 2.25 Å and 1 Sr at 2.54 Å (of which 1 Sr is now 3.94 Å away and 1 Y is now 2.70 Å away), and lies 1.3 Å off the site.", "At a charge of 0 the defect can capture an electron from the conduction-band bottom, which frees 3.26 eV. The atoms then move, by 3.2 amu^½ Å in mass-weighted distance, and give 1.31 eV to phonons, so the emission peaks at 1.95 eV. Of that relaxation, 0.38 eV is the correction for the cell's size, mostly for the ions' polarisation beyond it. The motion and its forces are only those within the cell. By the forces that set off that motion, the phonons' mean energy is 50 meV. That makes the band 0.60 eV wide at half its height in the cold, and 0.70 eV at 300 K. The classical barrier to capture and the Huang–Rhys factor are too sensitive to the small forces that were left on the initial structure to be given. Any error in HSE06's gap passes into these energies. Stiff modes rule the phonons' mean energy, so a Huang–Rhys factor made from it would be a lower bound. The electron is taken from its band's edge, though by this method it first traps itself in this crystal, by 0.22 eV, which would lower the zero-phonon line by as much. In our tests in GaN, this method's emission peaks were 0.15 to 0.9 eV too low.", "N₂ and O₂ are taken as no richer than at 1000 K and 1 bar, and all else is at 0 K. With the Fermi level near enough to the valence-band top, or less than 1.06 eV below the conduction-band bottom, its energy is below zero, so it would form until it had pushed the Fermi level back.", "With two or more holes, this defect may have a lower structure than the search found, since the atoms around it can then bond or move in more ways than were tried. So the values that this is likeliest to change aren't given, and the others are for the structures that were found."]}, "run_times": {"this_property": ["Our DFT code, r²SCAN single point, 7 runs: from 21 s (20 atoms, 36 k-points) to 67 s (80 atoms, 1 k-point, spin-polarised) on 4 vCPUs (Intel Xeon), summing to 5.0 min.", "Our DFT code, HSE06 single point with band energies (20 atoms, 24 k-points, bands at 4 k-points): 85 s on 16 vCPUs (AMD EPYC).", "Our DFT code, r²SCAN single point with band energies (20 atoms, 64 k-points, bands at 4 k-points): 37 s on 4 vCPUs (Intel Xeon).", "Our DFT code, r²SCAN DFPT Γ-point phonons, permittivity and Born charges with their ground state (20 atoms, 36 k-points, further k-points of its own for the field's response): 33 s on 16 vCPUs (AMD EPYC).", "pydefect, finite-size charge corrections, 23 runs: 1 to 3 s each on 4 vCPUs (AMD EPYC), summing to 46 s.", "Its runs, timed or not, include those on the perfect crystal, and any on an element, but not those behind its hull of competing phases."]}}